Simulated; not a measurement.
{"series": "Pd through openings in graphene", "what_changes": "the opening", "about": "These values are gathered from the members' own records, and the series may have further members that aren't given here. A pair of members is compared in the methods that have both. The methods disagree on it if two put it in opposite orders, each by more than any stated margin, and it's otherwise too close to tell if one is within that margin. Signs are counted likewise. A percentage is null where the mean size is within the margin. Agreement between methods doesn't show that they're right.", "quantities": [{"quantity": "the barrier for one neutral atom to pass through, from where it lands on the upper face (0 where it falls into the opening; a low one can hide a deep trap, as it leaves out the energy to get away), in eV", "methods_and_checks": ["Plane-wave PAW DFT in our DFT code, on a neutral, free-standing sheet. r²SCAN+rVV10 (in TaS₂ and NbS₂, rev-vdW-DF2) relaxed the minima and paths, which the learned potential PET-MAD-S 1.6 proposed, and the other functionals are single points at its structures. The barriers are unchecked, as we found no measured one for a metal's passage through a known opening. Against related measurements, mostly on supported sheets or bulk crystals, r²SCAN+rVV10 missed two of our marks. Taking a top under the free atom's energy plus 0.3 eV as passable, it gave 4 of 5 reported outcomes (3 of them inferred with DFT's help), but not the only one that was blocked, Au at bilayer silica. For K on graphene it gave a binding 46% (0.46 eV) stronger, and a height just over 7% lower, than those on graphite, against marks of 25% and 7%. It met our marks on 6 bond lengths in graphene's holes (1.2% off on average; 4 are EXAFS fits of N-doped carbon powders) and on adatoms' sites and magnetism (5 of 6 right, but not Co's site). The search can miss a lower path or minimum. A second one, with other random starts and twice the effort, moved 5 of 58 random cases' barriers by over 0.1 eV: one down by 0.4 eV (53%), and four up by 8 to 14%. Another learned potential led DFT to a barrier over 0.1 eV lower in 2 of 27 (by 4 to 5%), and to such a deeper minimum in 1 of 28 (by 7% of its binding). Cells about twice as large moved 10 barriers by 0.05 eV on average (1.5% of their mean, but 45% of the smallest), and their binding energies by up to 7%, though the cases that depend most on the k-mesh weren't among them. In 4 cases VASP, on the same structures, differed by up to 0.02 eV in the barrier (at most 8%) and up to 0.13 eV in the binding energy (29% of that one)."], "members": [{"member": "a 21.8° tilt boundary of pentagons and heptagons", "note": "In r²SCAN+rVV10 the cell's moment is 0 μB at the upper landing and 2 at the top, so the barrier assumes that the spin changes freely on the way.", "r²SCAN+rVV10": 6.76, "HSE06+rVV10": 7.56, "rev-vdW-DF2": 6.39, "RPBE": 6.21}, {"member": "a Stone–Wales defect", "note": "The highest hop stays outside the sheet, on one face, so the crossing itself is easier than the barrier. In r²SCAN+rVV10 the cell's moment is 0 μB at the upper landing and 2 at the top, so the barrier assumes that the spin changes freely on the way.", "r²SCAN+rVV10": 4.55, "HSE06+rVV10": 5.17, "rev-vdW-DF2": 4.66, "RPBE": 4.98}, {"member": "no defect", "r²SCAN+rVV10": 10.48, "HSE06+rVV10": 11.33, "rev-vdW-DF2": 9.86, "RPBE": 9.72}, {"member": "a single C vacancy", "note": "In r²SCAN+rVV10 the opening holds the atom 4.1 eV more tightly than the perfect sheet does, so getting away costs more than passing.", "r²SCAN+rVV10": 3.29, "HSE06+rVV10": 3.46, "rev-vdW-DF2": 3.28, "RPBE": 3.39}, {"member": "a single C vacancy whose 3 rim atoms are replaced by N", "r²SCAN+rVV10": 2.87, "HSE06+rVV10": 3.07, "rev-vdW-DF2": 2.7, "RPBE": 2.93}, {"member": "a divacancy", "note": "In r²SCAN+rVV10 the opening holds the atom 3.5 eV more tightly than the perfect sheet does, so getting away costs more than passing.", "r²SCAN+rVV10": 0.13, "HSE06+rVV10": 0.07, "rev-vdW-DF2": 0.14, "RPBE": 0.18}, {"member": "a divacancy rebuilt as three pentagons and three heptagons", "r²SCAN+rVV10": 4.78, "HSE06+rVV10": 5.17, "rev-vdW-DF2": 4.77, "RPBE": 5.15}, {"member": "a divacancy whose 4 rim atoms are replaced by N", "note": "From above the atom relaxes as far as it does from below, so no barrier was found on the way in. What holds it back is the depth of its minimum. Another drop stopped further out, at a height of 1.9 Å and 4.6 eV higher in r²SCAN+rVV10, and the hop in from there wasn't climbed. In r²SCAN+rVV10 the opening holds the atom 4.8 eV more tightly than the perfect sheet does, so getting away costs more than passing.", "r²SCAN+rVV10": 0.0}, {"member": "a divacancy whose 4 rim atoms are replaced by N and O in turn", "note": "A trap lies on the path, out of which the atom has to climb about 0.4 eV in r²SCAN+rVV10, more than the barrier from above. In r²SCAN+rVV10 the opening holds the atom 0.5 eV more tightly than the perfect sheet does, so getting away costs more than passing. The finer k-mesh moved r²SCAN+rVV10's barrier from 0.05 to 0.13 eV, so it probably depends on the cell's size too.", "r²SCAN+rVV10": 0.13, "HSE06+rVV10": 0.05, "rev-vdW-DF2": 0.23, "RPBE": 0.37}, {"member": "a divacancy whose 4 rim atoms are replaced by O", "r²SCAN+rVV10": 2.26, "HSE06+rVV10": 2.52, "rev-vdW-DF2": 2.2, "RPBE": 2.09}, {"member": "a divacancy whose 4 rim atoms each carry one H", "r²SCAN+rVV10": 1.1, "HSE06+rVV10": 1.46, "rev-vdW-DF2": 1.15, "RPBE": 1.45}, {"member": "a trivacancy", "note": "From above the atom relaxes as far as it does from below, so no barrier was found on the way in. What holds it back is the depth of its minimum. In r²SCAN+rVV10 the opening holds the atom 4.6 eV more tightly than the perfect sheet does, so getting away costs more than passing.", "r²SCAN+rVV10": 0.0}, {"member": "a four-atom hole (one C and its three neighbours)", "note": "From above the atom relaxes as far as it does from below, so no barrier was found on the way in. What holds it back is the depth of its minimum. Another drop stopped further out, at a height of 1.8 Å and 1.7 eV higher in r²SCAN+rVV10, and the hop in from there wasn't climbed. In r²SCAN+rVV10 the opening holds the atom 2.5 eV more tightly than the perfect sheet does, so getting away costs more than passing.", "r²SCAN+rVV10": 0.0}, {"member": "a four-atom hole (one C and its three neighbours) whose 6 rim atoms each carry one H", "note": "In r²SCAN+rVV10 the opening holds the atom 0.8 eV more tightly than the perfect sheet does, so getting away costs more than passing.", "r²SCAN+rVV10": 0.48, "HSE06+rVV10": 0.54, "rev-vdW-DF2": 0.48, "RPBE": 0.46}, {"member": "a six-atom hole (one ring)", "note": "From above the atom relaxes as far as it does from below, so no barrier was found on the way in. What holds it back is the depth of its minimum. In r²SCAN+rVV10 the opening holds the atom 4.9 eV more tightly than the perfect sheet does, so getting away costs more than passing.", "r²SCAN+rVV10": 0.0}, {"member": "a six-atom hole (one ring) whose 6 rim atoms are replaced by N", "note": "From above the atom relaxes as far as it does from below, so no barrier was found on the way in. What holds it back is the depth of its minimum. In r²SCAN+rVV10 the opening holds the atom 2.2 eV more tightly than the perfect sheet does, so getting away costs more than passing.", "r²SCAN+rVV10": 0.0}, {"member": "a six-atom hole (one ring) whose 6 rim atoms are replaced by O", "r²SCAN+rVV10": 1.12, "HSE06+rVV10": 1.05, "rev-vdW-DF2": 1.1, "RPBE": 0.99}, {"member": "a six-atom hole (one ring) whose 6 rim atoms each carry one F", "r²SCAN+rVV10": 1.98, "HSE06+rVV10": 2.29, "rev-vdW-DF2": 1.86, "RPBE": 1.86}, {"member": "a six-atom hole (one ring) whose 6 rim atoms each carry one H", "r²SCAN+rVV10": 0.71, "HSE06+rVV10": 0.89, "rev-vdW-DF2": 0.81, "RPBE": 0.96}], "agreement": {"margin": 0.1, "all methods": {"on_each_member's_sign": {"agree": 12, "disagree": 0}, "on_each_pair's_order": {"agree": 86, "disagree": 0, "too_close_to_tell": 5}}, "HSE06+rVV10 against r²SCAN+rVV10": {"on_each_member's_sign": {"agree": 12, "disagree": 0}, "on_each_pair's_order": {"agree": 88, "disagree": 0, "too_close_to_tell": 3}, "mean_difference": 0.285, "mean_absolute_difference_as_percent_of_the_mean_size": 10.9, "mean_absolute_difference_in_changes_between_members_as_percent_of_their_mean_size": 10.9}, "rev-vdW-DF2 against r²SCAN+rVV10": {"on_each_member's_sign": {"agree": 14, "disagree": 0}, "on_each_pair's_order": {"agree": 89, "disagree": 0}, "mean_difference": -0.0721, "mean_absolute_difference_as_percent_of_the_mean_size": 4.3, "mean_absolute_difference_in_changes_between_members_as_percent_of_their_mean_size": 6.5}, "RPBE against r²SCAN+rVV10": {"on_each_member's_sign": {"agree": 14, "disagree": 0}, "on_each_pair's_order": {"agree": 87, "disagree": 0, "too_close_to_tell": 4}, "mean_difference": 0.00714, "mean_absolute_difference_as_percent_of_the_mean_size": 8.9, "mean_absolute_difference_in_changes_between_members_as_percent_of_their_mean_size": 12.1}}}, {"quantity": "the atom's binding energy in the deepest minimum that was found at the opening with the sheet's atoms in their places, from the free atom (positive where it binds), in eV", "methods_and_checks": ["Plane-wave PAW DFT in our DFT code, on a neutral, free-standing sheet. r²SCAN+rVV10 (in TaS₂ and NbS₂, rev-vdW-DF2) relaxed the minima and paths, which the learned potential PET-MAD-S 1.6 proposed, and the other functionals are single points at its structures. The barriers are unchecked, as we found no measured one for a metal's passage through a known opening. Against related measurements, mostly on supported sheets or bulk crystals, r²SCAN+rVV10 missed two of our marks. Taking a top under the free atom's energy plus 0.3 eV as passable, it gave 4 of 5 reported outcomes (3 of them inferred with DFT's help), but not the only one that was blocked, Au at bilayer silica. For K on graphene it gave a binding 46% (0.46 eV) stronger, and a height just over 7% lower, than those on graphite, against marks of 25% and 7%. It met our marks on 6 bond lengths in graphene's holes (1.2% off on average; 4 are EXAFS fits of N-doped carbon powders) and on adatoms' sites and magnetism (5 of 6 right, but not Co's site). The search can miss a lower path or minimum. A second one, with other random starts and twice the effort, moved 5 of 58 random cases' barriers by over 0.1 eV: one down by 0.4 eV (53%), and four up by 8 to 14%. Another learned potential led DFT to a barrier over 0.1 eV lower in 2 of 27 (by 4 to 5%), and to such a deeper minimum in 1 of 28 (by 7% of its binding). Cells about twice as large moved 10 barriers by 0.05 eV on average (1.5% of their mean, but 45% of the smallest), and their binding energies by up to 7%, though the cases that depend most on the k-mesh weren't among them. In 4 cases VASP, on the same structures, differed by up to 0.02 eV in the barrier (at most 8%) and up to 0.13 eV in the binding energy (29% of that one)."], "members": [{"member": "a 21.8° tilt boundary of pentagons and heptagons", "r²SCAN+rVV10": 1.8, "HSE06+rVV10": 1.44, "rev-vdW-DF2": 1.55, "RPBE": 0.9}, {"member": "a Stone–Wales defect", "r²SCAN+rVV10": 1.96, "HSE06+rVV10": 1.63, "rev-vdW-DF2": 1.74, "RPBE": 1.11}, {"member": "no defect", "r²SCAN+rVV10": 1.52, "HSE06+rVV10": 1.19, "rev-vdW-DF2": 1.3, "RPBE": 0.65}, {"member": "a single C vacancy", "r²SCAN+rVV10": 5.66, "HSE06+rVV10": 5.21, "rev-vdW-DF2": 5.4, "RPBE": 4.48}, {"member": "a single C vacancy whose 3 rim atoms are replaced by N", "r²SCAN+rVV10": 2.97, "HSE06+rVV10": 2.59, "rev-vdW-DF2": 2.62, "RPBE": 1.76}, {"member": "a divacancy", "r²SCAN+rVV10": 5.01, "HSE06+rVV10": 4.41, "rev-vdW-DF2": 4.25, "RPBE": 3.05}, {"member": "a divacancy rebuilt as three pentagons and three heptagons", "r²SCAN+rVV10": 2.26, "HSE06+rVV10": 1.94, "rev-vdW-DF2": 1.99, "RPBE": 1.32}, {"member": "a divacancy whose 4 rim atoms are replaced by N", "r²SCAN+rVV10": 6.36, "HSE06+rVV10": 5.86, "rev-vdW-DF2": 5.92, "RPBE": 4.57}, {"member": "a divacancy whose 4 rim atoms are replaced by N and O in turn", "note": "The finer k-mesh moved r²SCAN+rVV10's barrier from 0.05 to 0.13 eV, so it probably depends on the cell's size too.", "r²SCAN+rVV10": 2.05, "HSE06+rVV10": 1.54, "rev-vdW-DF2": 1.61, "RPBE": 0.28}, {"member": "a divacancy whose 4 rim atoms are replaced by O", "r²SCAN+rVV10": 1.72, "HSE06+rVV10": 1.34, "rev-vdW-DF2": 1.55, "RPBE": 0.92}, {"member": "a divacancy whose 4 rim atoms each carry one H", "r²SCAN+rVV10": 1.8, "HSE06+rVV10": 1.46, "rev-vdW-DF2": 1.62, "RPBE": 1.06}, {"member": "a trivacancy", "r²SCAN+rVV10": 6.12, "HSE06+rVV10": 5.62, "rev-vdW-DF2": 5.68, "RPBE": 4.4}, {"member": "a four-atom hole (one C and its three neighbours)", "r²SCAN+rVV10": 4.03, "HSE06+rVV10": 3.48, "rev-vdW-DF2": 3.3, "RPBE": 2.09}, {"member": "a four-atom hole (one C and its three neighbours) whose 6 rim atoms each carry one H", "r²SCAN+rVV10": 2.31, "HSE06+rVV10": 1.84, "rev-vdW-DF2": 2.19, "RPBE": 1.32}, {"member": "a six-atom hole (one ring)", "r²SCAN+rVV10": 6.41, "HSE06+rVV10": 5.97, "rev-vdW-DF2": 6.76, "RPBE": 5.96}, {"member": "a six-atom hole (one ring) whose 6 rim atoms are replaced by N", "r²SCAN+rVV10": 3.75, "HSE06+rVV10": 3.23, "rev-vdW-DF2": 3.33, "RPBE": 2.58}, {"member": "a six-atom hole (one ring) whose 6 rim atoms are replaced by O", "r²SCAN+rVV10": 1.71, "HSE06+rVV10": 1.33, "rev-vdW-DF2": 1.51, "RPBE": 0.9}, {"member": "a six-atom hole (one ring) whose 6 rim atoms each carry one F", "r²SCAN+rVV10": 1.83, "HSE06+rVV10": 1.43, "rev-vdW-DF2": 1.56, "RPBE": 0.86}, {"member": "a six-atom hole (one ring) whose 6 rim atoms each carry one H", "r²SCAN+rVV10": 1.74, "HSE06+rVV10": 1.38, "rev-vdW-DF2": 1.53, "RPBE": 0.94}], "agreement": {"margin": 0.1, "all methods": {"on_each_member's_sign": {"agree": 19, "disagree": 0}, "on_each_pair's_order": {"agree": 142, "disagree": 8, "too_close_to_tell": 21}}, "HSE06+rVV10 against r²SCAN+rVV10": {"on_each_member's_sign": {"agree": 19, "disagree": 0}, "on_each_pair's_order": {"agree": 151, "disagree": 0, "too_close_to_tell": 20}, "mean_difference": -0.427, "mean_absolute_difference_as_percent_of_the_mean_size": 13.3, "mean_absolute_difference_in_changes_between_members_as_percent_of_their_mean_size": 5.0}, "rev-vdW-DF2 against r²SCAN+rVV10": {"on_each_member's_sign": {"agree": 19, "disagree": 0}, "on_each_pair's_order": {"agree": 146, "disagree": 0, "too_close_to_tell": 25}, "mean_difference": -0.295, "mean_absolute_difference_as_percent_of_the_mean_size": 10.3, "mean_absolute_difference_in_changes_between_members_as_percent_of_their_mean_size": 12.4}, "RPBE against r²SCAN+rVV10": {"on_each_member's_sign": {"agree": 19, "disagree": 0}, "on_each_pair's_order": {"agree": 142, "disagree": 8, "too_close_to_tell": 21}, "mean_difference": -1.15, "mean_absolute_difference_as_percent_of_the_mean_size": 35.8, "mean_absolute_difference_in_changes_between_members_as_percent_of_their_mean_size": 25.8}}}]}